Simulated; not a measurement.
{"formula": "BaAg6As2", "space_group": "P4/mmm", "property": "optical response and colour of a metal", "method": {"name": "r²SCAN", "program": "dft", "known_error": "In our tests on 21 metals, its reflectance near 633 nm missed the measured one by 4 percentage points in the median, but by 19 to 28 in copper, TiN and AuAl₂, and in an earlier test by 38 in VN."}, "notes": ["The spectrum is that of independent particles, without local fields or spin–orbit coupling. The free electrons' damping isn't calculated, but taken as 0.1 eV. The transitions between bands are smeared by 0.1 eV, and their lifetimes, which would smooth peaks and dips, are left out.", "r²SCAN puts the filled d bands of Ag too high, so any transitions from them begin too low, in a true metal by some tenths of an eV.", "The lowest plasmon is taken as the first energy at which ε₁ rises through zero with an ε₂ under 2, or under 5 if that zero is sharp. The strongest peak of energy loss can lie far higher. Over 8 eV ε₁ often grazes zero, so the plasmon can be many eV wide, and another zero could have counted. Its energy hasn't been tested against measurement."], "structure": {"cell": {"a": 4.452, "c": 9.566}, "sites": [["Ba", "1a", 0, 0, 0], ["Ag", "1b", 0, 0, 0.5], ["Ag", "1d", 0.5, 0.5, 0.5], ["Ag", "4i", 0, 0.5, 0.3114], ["As", "2h", 0.5, 0.5, 0.1588]], "relaxed_in": "r²SCAN", "starting_structure": "a calculated one, made by putting other elements into a structure from the Materials Project or the Crystallography Open Database and relaxing it with the learned potential PET-OMat"}, "values": {"unscreened_plasma_energy_of_free_electrons_eV": 4.38, "least_unscreened_plasma_energy_over_polarisations_eV": 3.88, "polarisation_of_plasmon_and_onset": "along c", "lowest_plasmon_eV": 9.36, "interband_onset_eV": null, "reflectance_percent": {"450 nm": 47, "550 nm": 46, "633 nm": 42, "650 nm": 43}, "permittivity_at_633_nm": {"ε1": -2.0, "ε2": 9.2}, "dip_in_reflectance": {"wavelength_nm": 420, "reflectance_percent": 41}, "interband_ε2": {"0.5 eV": 14, "0.75 eV": 19, "1 eV": 21, "1.25 eV": 25, "1.5 eV": 15, "2 eV": 8.3, "3 eV": 11, "5 eV": 5.1}, "plasmonic_quality_−ε1/ε2_at_633_nm": 0.22, "colour_CIELAB": {"L*": 73, "a*": -4, "b*": -1, "C*": 4}, "sunlight_absorbed_by_an_opaque_piece_percent": 48, "daylight_through_a_10_nm_film_percent": 37, "width_of_hyperbolic_range_eV": 0.0, "absorption_of_a_small_sphere_in_water_um2_per_um3": {"400 to 700 nm": 18, "700 to 1350 nm": 8.9}, "mean_interband_ε2_from_800_to_2500_nm": 20}, "ground_state": {"method": "r²SCAN", "program": "dft", "energy_above_hull_meV_per_atom": 24, "magnetic_order": "none"}, "notes_on_the_results": {"notes": ["A reflectance is a flat surface's at normal incidence, and the colour is that of its mirror reflection in daylight. They and ε are means over polarisations. The film is free-standing, and the sunlight is AM1.5G. The sphere is far smaller than the wavelength, and a value for a range is a mean over photon energy. The dip is the lowest clear local minimum from 390 to 750 nm, and its place is only rough.", "The crystal is so anisotropic that the film is calculated from the whole tensor of ε, and not from its mean. The film's value is the daylight that passes through flat grains which are much wider than the wavelength, averaged over all their orientations, for unpolarised light that falls face on. A single crystal 10 nm thick would pass 34 to 43%, depending on its orientation. A film whose grains are far smaller than its thickness would pass 37%, by Bruggeman's effective medium. We haven't tested either model of the grains against a measured film, and grains of a size between them can give a value outside both.", "The free electrons' plasma energy is 4.38 eV (3.9 across c and 5.2 along c). The plasmon is given for light polarised along c, where the crystal conducts best. That polarisation's ε₁ first rises through zero at 6.50 eV, but with an ε₂ of 2.9 that is too damped to count as a plasmon. With such a loss a zero counts only if its width is under a fifth of its energy, and this one's width is 3.31 eV. The lowest zero that is sharp, or has little loss, is the plasmon at 9.36 eV.", "Up to 8 eV, the mean ε₂ of the transitions between bands has local peaks of 25 at 1.2 eV and 12 at 2.6 eV. For light polarised along c, the ε₂ of the transitions between bands is already over 1 at 0.3 eV, the lowest energy that is looked at, so no onset is given. A clear window, in which it stays under 1 just above the plasmon, is looked for only where the plasmon lies under 5 eV.", "At 633 nm, by axis, ε is 4.3 + 6.1i across c and −15 + 15i along c. Depending on the polarisation, it reflects 27% across c and 72% along c, a contrast of 45 points.", "Between 0.5 and 5 eV, a small sphere of it in water absorbs with its most prominent peak at 1.68 eV, where its cross-section for each volume is 14 μm² per μm³ and ε is 0.85 + 8.1i for the polarisation that absorbs most. By 5 eV that cross-section has risen further, to 84. The sphere's plasmon needs ε₁ near −3.5 and a small ε₂.", "From 1.62 eV to 3.49 eV, ε₁ is negative for one polarisation and positive for another, and that is the widest of several such stretches. But to count as hyperbolic it has to be larger in size than ε₂ in both, and no such range is 0.05 eV wide. Within that stretch it comes nearest at 2.05 eV, where ε is 6.1 + 6.0i across c and −13 + 13i along c."]}, "run_times": {"this_property": ["r²SCAN single point with independent-particle optics (9 atoms, 294 k-points, 147-point k-mesh for the optics, 140 bands, k·p interpolation between the k-points): 63 s on 4 vCPUs (AMD EPYC)."]}}